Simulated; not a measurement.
{"formula": "KPI3", "space_group": "P-1", "property": "Bader charges", "method": {"name": "r²SCAN+rVV10, with Bader's analysis of the density", "program": "our DFT code", "known_error": "In our tests on over 100 crystals, our DFT code's and VASP's mean charges of an element differed by 0.01 e in the median, and by about 0.3 e at most, in perchlorates, where our DFT code's match a calculation with all the electrons."}, "notes": ["Sites are numbered by element in the order of the structure's list, and are given only where an element's atoms differ by 0.05 e or more.", "A Bader charge is not an oxidation state: in a salt it's usually smaller, and in an alloy it also counts how the atoms share the space.", "Our own script averages the atoms' charges, and gives any maximum of the density on a bond between two like atoms of a non-metal or metalloid to those atoms.", "The values leave out spin–orbit coupling.", "The remaining notes are on the crystal's structure and ground state.", "The gap of a halide in r²SCAN+rVV10 is typically 25 to 35% too narrow, by our tests.", "With spin–orbit coupling a gap in r²SCAN+rVV10 is usually too narrow, so it needn't be nearer the real one than the gap without."], "caution": "The crystal's structure or ground state is in some doubt; see the notes after the results.", "structure": {"cell": {"a": 4.859, "b": 6.818, "c": 12.496, "alpha": 76.75, "beta": 84.11, "gamma": 86.67}, "sites": [["K", "2i", 0.3128, 0.2002, 0.1093], ["P", "2i", 0.327, 0.9004, 0.5386], ["I", "2i", 0.186, 0.0838, 0.6898], ["I", "2i", 0.147, 0.7094, 0.0939], ["I", "2i", 0.3809, 0.3798, 0.3607]], "relaxed_in": "r²SCAN+rVV10", "starting_structure": "a calculated one from the Alexandria database"}, "values": {"mean_charges_e": {"K": 0.83, "P": 0.19, "I": -0.34}, "charges_of_unlike_sites_e": {"I1": -0.15, "I2": -0.73, "I3": -0.14}, "mean_basin_volumes_Å3": {"K": 23.0, "P": 22.6, "I": 51.1}}, "ground_state": {"method": "r²SCAN+rVV10", "program": "our DFT code", "energy_above_hull_meV_per_atom": 43, "magnetic_order": "none"}, "notes_on_the_results": {"notes": ["The remaining notes are on the crystal's structure and ground state.", "The crystal's relaxation moved far from the starting structure."]}, "run_times": {"this_property": ["Our DFT code, r²SCAN+rVV10 single point with Bader charges (10 atoms, 120 k-points): 9 s on 16 vCPUs (AMD EPYC)."]}}